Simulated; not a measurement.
{"formula": "Sr2YBiO6", "space_group": "P2_1/c", "property": "large polarons", "method": {"name": "r²SCAN, by Fröhlich's model and Feynman's solution of it, from the band masses, the Born charges and the vibrations at Γ", "program": "dft", "known_error": "In our tests on six simple semiconductors and halides, the electrons' coupling lay within 20% of the value that follows from measurements in five (listed by Devreese, arXiv:cond-mat/0004497) and was half of it in CuCl (whose measured phonon we took from memory), and holes, edges of d or f bands and compounds of Pb, Bi or Po weren't tested."}, "notes": ["Spin–orbit coupling is left out. Where an edge is made of the levels of Bi, other than s levels, it can change that carrier's mass severalfold, and the other values change with the mass.", "Masses are in electron masses, at the polar phonons' energy from each band edge, and α is the Fröhlich coupling. The model leaves out short-range forces, which can trap a carrier whatever its α.", "Here k is in the reciprocal vectors of the cell that is given.", "The remaining notes are on the crystal's structure and ground state.", "The gap in r²SCAN is typically 20 to 30% too narrow, by our tests."], "caution": "The crystal's structure or ground state is in some doubt; see the notes after the results.", "structure": {"cell": {"a": 5.891, "b": 6.006, "c": 10.24, "beta": 124.98}, "sites": [["Sr", "4e", 0.2609, 0.0429, 0.75], ["Y", "2a", 0, 0, 0], ["Bi", "2d", 0.5, 0, 0.5], ["O", "4e", 0.1676, 0.0312, 0.2585], ["O", "4e", 0.2616, 0.7001, 0.047], ["O", "4e", 0.353, 0.2151, 0.0497]], "relaxed_in": "r²SCAN", "starting_structure": "a calculated one from the Alexandria database"}, "values": {"electron_frohlich_coupling": 2.36, "electron_polaron_binding_meV": 138, "electron_polaron_mass_m_e": 1.1, "hole_frohlich_coupling": null, "hole_polaron_binding_meV": null, "hole_polaron_mass_m_e": null, "mean_longitudinal_polar_phonon_meV": 57}, "ground_state": {"method": "r²SCAN", "program": "dft", "energy_above_hull_meV_per_atom": 0, "magnetic_order": "none"}, "notes_on_the_results": {"notes": ["ε∞ is 4.16 and ε₀ is 18.2, and 1/ε∞ − 1/ε₀, as a mean over directions, is 0.186. The longitudinal polar modes that screen most lie between 30 and 80 meV.", "Electrons, at Γ: the conductivity mass is 0.66, and α uses ⟨√m⟩² = 0.64. Summed over the polar modes, α is 2.36, and with a mean phonon of 57 meV the length √(ħ/2mω) is 10.3 Å. The polaron is bound by 138 meV, and its mass is 1.1. Another valley at the zone-boundary point k = (0.5, 0.5, −0.5), 0.09 eV further from the gap, is left out.", "Holes, at the zone-boundary point k = (0.5, 0, 0): the conductivity mass is 5.3, and α uses ⟨√m⟩² = 4.1. Summed over the polar modes, α is 5.95, and with a mean phonon of 57 meV the length √(ħ/2mω) is 4.0 Å. The polaron is bound by 379 meV, and its mass is 60. With the band's anisotropy, the coupling adds to the polaron's mass, to first order, as α = 8.25 would in a round band. By direction and band, the masses run from about 1.1 to 17 or more, so one mass stands for them only roughly. The polaron's binding and mass are unsure, since so strongly coupled a carrier may well trap itself and hop, which a large polaron's model doesn't describe. Many carriers would lie further from the edge than the band was followed, so the conductivity mass and the polaron's mass are rough. None of these numbers for the holes counts as a value, since in r²SCAN another valley at the zone-boundary point k = (0, 0.5, 0.5), or a flat stretch of the band, lies within 0.05 eV of their edge, and the model leaves that out.", "Each band within 0.12 eV of an edge is calculated out to 0.4 Å⁻¹ from it, and interpolated smoothly between the calculated directions. The conductivity mass is from the carriers' mean squared speed in those bands, by Boltzmann's weights. Their kT is set to two fifths of the phonons' energy, so that a parabolic band's current would be carried at that energy.", "For the coupling and the range of masses, a band is taken as a parabola in each direction, which understates α and the polaron's mass where it flattens further out. Where it doesn't reach the phonons' energy, the parabola is fitted where it comes nearest to that, and is rough. In the coupling, a split-off band counts by its Boltzmann factor at 300 K, or is left out if it's over 0.04 eV away and flat in some direction. A polaron's mass is the conductivity mass times the factor that Feynman's whole solution gives for the ellipsoid that best fits its band.", "The remaining notes are on the crystal's structure and ground state.", "Learned potentials relaxed some other structures of this formula and put them higher, and DFT didn't calculate them, so one may still be lower."]}, "run_times": {"this_property": ["r²SCAN DFPT Γ-point phonons, permittivity and Born charges with their ground state (20 atoms, 60 k-points, further k-points of its own for the field's response): 79 s on 16 vCPUs (AMD EPYC).", "r²SCAN single point with band energies, 4 runs (20 atoms, 36 k-points): from 5 s (bands at 45 k-points) to 15 s (bands at 105 k-points) on 16 vCPUs (AMD EPYC), summing to 44 s.", "r²SCAN single point with band energies, 4 runs (20 atoms, 36 k-points): from 12 s (bands at 1 k-point) to 18 s (bands at 20 k-points) on 4 vCPUs (AMD EPYC), summing to 59 s.", "Together these used 37 vCPU-minutes."]}}